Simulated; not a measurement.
{"formula": "Sr5Sn3", "space_group": "I4/mcm", "property": "electric field gradients and quadrupole couplings", "method": {"name": "r²SCAN", "program": "dft", "known_error": "In our tests on 74 crystals, 83 quadrupole couplings of various elements lay typically 10% from the measured ones, and within 25% four times in five, though small ones can be far off."}, "notes": ["The gradients are for atoms at rest. Vzz is the tensor's principal value of largest size. A coupling is the size of eQVzz/h, for the isotope's tabulated quadrupole moment Q (Stone, IAEA, INDC(NDS)-0833, 2021). A site's number counts its element's sites in the structure's order.", "Spin–orbit coupling is left out, which can move the gradients at and beside Sn. In our tests it moved some heavy elements' by next to nothing, and Bi's in Bi₂Se₃ by over half."], "caution": "Some of these results are doubtful; see the notes after them.", "values": {"sites": {"Sr1": {"Vzz_1e21_V_per_m2": 8.57, "asymmetry": 0.0, "Vzz_axis": "along c", "isotope": "87Sr", "quadrupole_coupling_size_MHz": 63.2, "highest_NQR_line_MHz": 10.5}, "Sr2": {"Vzz_1e21_V_per_m2": 3.71, "asymmetry": 0.25, "Vzz_axis": "towards a neighbouring Sn", "isotope": "87Sr", "quadrupole_coupling_size_MHz": 27.4, "highest_NQR_line_MHz": 4.54}, "Sn1": {"Vzz_1e21_V_per_m2": -2.74, "asymmetry": 0.0}, "Sn2": {"Vzz_1e21_V_per_m2": 19.0, "asymmetry": 0.27}}}, "structure": {"cell": {"a": 8.608, "c": 16.438}, "sites": [["Sr", "4c", 0, 0, 0], ["Sr", "16l", 0.1787, 0.6787, 0.1401], ["Sn", "4a", 0, 0, 0.25], ["Sn", "8h", 0.3803, 0.8803, 0]], "relaxed_in": "r²SCAN", "starting_structure": "a measured one from the Crystallography Open Database"}, "ground_state": {"method": "r²SCAN", "program": "dft", "energy_above_hull_meV_per_atom": 4, "magnetic_order": "none"}, "notes_on_the_results": {"notes": ["At Sn1 and Sn2, a coarser mesh of k-points may change the gradient by up to a quarter, or by 0.04 × 10²¹ V/m² where it is small.", "The remaining notes are on the crystal's structure and ground state.", "The ground state's bands, in r²SCAN, touch or overlap only slightly, and that functional can close a real gap.", "Spin–orbit coupling takes the ground state's density of states at the Fermi level from 0.17 to 0.12 per eV per atom."]}, "run_times": {"this_property": ["r²SCAN single point with electric field gradients (16 atoms, 392 k-points): 11 s on 16 vCPUs (AMD EPYC).", "r²SCAN single point with electric field gradients (16 atoms, 147 k-points): 21 s on 4 vCPUs (AMD EPYC).", "Together these used 4.3 vCPU-minutes."]}}